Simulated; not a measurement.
{"formula": "Cu2Pd3Se8", "space_group": "C2/m", "property": "relaxed structure and formation energy", "method": {"name": "r²SCAN", "program": "dft", "known_error": "On compounds other than oxides and halides in our tests, it missed measured formation enthalpies by 0.06 eV per atom and volumes by 1.6% on average. Its competing phases and elements may have used any of our builds. Put on one zero, their energies agreed within 0.13 meV per atom in nine of ten, but about one magnetic run in fifty ended in another state."}, "notes": ["A learned potential took the relaxation's first steps, and DFT finished it. No distortion of lower symmetry was looked for, except any that an order of spins or orbitals brings, so the crystal may be unstable against one.", "The hull is built from a list of measured and predicted phases of these elements, in the same method. Most of those were relaxed by a learned potential and then loosely by DFT, which in a few left the potential's cell as it was.", "In our tests the cohesive energies of 22 transition metals missed by 0.4 eV per atom on average, and a compound carries its elements' errors in proportion.", "The states at the Fermi level are averaged over about 0.1 eV.", "A label such as Pd1 counts that element's sites, in the structure's order.", "The formation energy is relative to fcc Cu, fcc Pd (ferromagnetic in r²SCAN, unlike the real metal; the moments lower that metal by about 10 meV per Pd atom) and trigonal Se.", "Our list of phases has no other structure of this formula, so none was compared."], "structure": {"cell": {"a": 9.713, "b": 7.425, "c": 7.568, "beta": 93.04}, "sites": [["Cu", "4i", 0.1622, 0, 0.6814], ["Pd", "2a", 0, 0, 0], ["Pd", "4h", 0, 0.2501, 0.5], ["Se", "4i", 0.1076, 0, 0.336], ["Se", "4i", 0.4056, 0, 0.6656], ["Se", "8j", 0.1535, 0.2552, 0.9009]], "relaxed_in": "r²SCAN", "before_relaxation": {"source": "a calculated one from the Alexandria database", "space_group": "C2/m", "cell": {"a": 9.81, "b": 7.546, "c": 7.481, "beta": 92.71}, "sites": [["Cu", "4i", 0.1652, 0, 0.683], ["Pd", "2a", 0, 0, 0], ["Pd", "4h", 0, 0.2488, 0.5], ["Se", "4i", 0.1108, 0, 0.3356], ["Se", "4i", 0.4092, 0, 0.669], ["Se", "8j", 0.1532, 0.2556, 0.8975]]}}, "values": {"formation_energy_eV_per_atom": -0.174, "energy_above_hull_meV_per_atom": 114, "cohesive_energy_eV_per_atom": 3.27, "band_gap_eV": 0.0, "states_at_fermi_level_per_eV_per_atom": 0.64, "unenhanced_sommerfeld_coefficient_mJ_per_K2_per_mol_of_atoms": 1.51, "density_g_per_cm3": 6.57, "volume_Å3_per_atom": 20.96, "magnetic_order": "none", "dimensions_of_bonding": 3, "is_polar": false, "nearest_neighbours_Å": {"Se–Se": 2.34, "Cu–Se": 2.37, "Pd–Se": 2.44}, "neighbours": {"Cu": "5 Se at 2.37 to 2.64 Å and 3 Pd (2 at 2.75 and 1 at 2.95 Å) [distorted CuSe₅ trigonal bipyramid]", "Pd1": "6 Se (4 at 2.55 and 2 at 2.70 Å) and 2 Cu at 2.95 Å [PdSe₆ octahedron, angles 84 to 96°]", "Pd2": "6 Se (2 at 2.44, 2 at 2.49 and 2 at 3.31 Å) and 2 Cu at 2.75 Å", "Se1": "3 Pd (2 at 2.49 and 1 at 2.70 Å) and 2 Cu at 2.62 and 2.64 Å", "Se2": "1 Cu at 2.37 Å and 2 Pd at 2.44 Å", "Se3": "1 Se at 2.34 Å, 1 Cu at 2.52 Å and 2 Pd at 2.55 and 3.31 Å"}, "shortest_distances_of_other_pairs_Å": {"Pd–Pd": 3.71}, "lowest_mixture_of_other_formulas": [{"formula": "PdSe2", "space_group": "Pbca", "share_of_atoms": 0.692, "formation_energy_eV_per_atom": -0.325, "structure_is_from": "the Materials Project"}, {"formula": "CuSe", "space_group": "P-3m1", "share_of_atoms": 0.308, "formation_energy_eV_per_atom": -0.203, "structure_is_from": "our own calculations"}], "energy_above_that_mixture_meV_per_atom": 114}, "notes_on_the_results": {"notes": ["Through its 5 Se, Cu shares faces with 3 Pd, an edge with 1 Cu, and corners with 3 Pd. Through its 6 Se, each Pd shares faces with 2 Cu, edges with 4 Pd, and corners with 2 Cu.", "No lower state came from starting with parallel spins."]}, "run_times": {"relaxation_and_ground_state": ["The learned potential PET-MAD, first guess at the structure, which DFT may not use (13 atoms): 14 s on 4 vCPUs (AMD EPYC).", "r²SCAN single point, 2 runs (13 atoms): 28 s (128 k-points, light settings) and 32 s (36 k-points, spin-polarised) on 4 vCPUs (Intel Xeon).", "r²SCAN single point, 3 runs (13 atoms): from 7 s (128 k-points, spin-polarised, light settings) to 29 s (320 k-points) on 16 vCPUs, summing to 58 s.", "r²SCAN relaxation (13 atoms, 144 k-points, 8 steps): 57 s on 16 vCPUs (Intel Xeon).", "r²SCAN single point with band energies (13 atoms, 192 k-points, bands at 258 k-points): 41 s on 16 vCPUs (Intel Xeon).", "Together these used 47 vCPU-minutes."]}}